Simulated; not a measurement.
{"material": "amorphous Hf₀.₆Nb₀.₄O₂.₂ on monolayer MoS₂", "family": "amorphous insulators on monolayer channels", "design": {"channel": "MoS2", "host": "Hf", "guest": "Nb", "share": 0.4, "nitrogen": 0}, "what": "one periodic stack of amorphous Hf₀.₆Nb₀.₄O₂.₂ and monolayer MoS₂, with two interfaces", "formula": "Hf21Mo12Nb14H8O81S24", "method": "A stack is periodic, with one perfect trigonal prismatic sheet of 12 formula units between the two faces of a film of the insulator. The film was melted and quenched alone by the learned potential PET-MAD, with every mass set to 25 u, and four hydrogens on each face, which extra anions balance (two H₂O in an oxide). Restraints kept it within 21 Å, the anions apart, and each hydrogen on an anion near its face. That potential, with D3's dispersion, laid the sheet on the film and set the stack's height. Then r²SCAN+rVV10 relaxed its atoms for up to about eight steps at Γ, and r²SCAN at one other k-point lined up the sheet and the film's middle by the potentials at their atoms. The insulator's edges are medians over 6 cells of the glass alone, which PET-MAD quenched and r²SCAN relaxed. They are from PBE0 with 1/ε∞ of exact exchange, in one snapshot of PET-MAD's zero-point and 300 K vibrations. The sheet is cut from the 2H crystal, as r²SCAN+rVV10 relaxes that. Its edges are the free sheet's in HSE06, each moved as spin–orbit coupling moves r²SCAN's. The code is our DFT code, but for the crystal, the spin–orbit shifts and the glass's ε∞, which are VASP's.", "check_against_measurements": {"summary": "This method failed its check, against 20 barriers for holes by photoemission on MoS₂ and WS₂ of one or more layers. A change of insulator was 1.31 eV off (root mean square), where 0.5 was allowed and predicting no change gives 1.28. The values were 1.0 eV off, and the worst, one each of TiO₂ and ZnO, 2.5 eV. Three changes of channel on silica were 0.95 eV off, against 0.57. Six conduction edges by internal photoemission were from 0.4 eV too low to 1.4 eV too high. These figures are from before hydrogen was tethered to the anions in the melt. The channel's gap, which the barrier for electrons subtracts, is unchecked, as are the density, the permittivity and the bonds.", "properties": {}}, "caveats": ["The barriers rest on the dipoles of the film's faces, which the potential and the assumed amount of hydrogen set, and the standard errors leave that out. The potential feels no long-range field, and nothing keeps a film unpolarised. So a stack's barriers are for the film's middle, between faces whose own can differ by 2 eV. An insulator that is grown on a sheet may meet it quite differently, and its screening of the sheet's gap isn't included.", "A stack has a gap if r²SCAN gives it over 0.3 eV at its one k-point. The others are averaged in, and the mean is unsound if they are the majority.", "By our own rule, a cell is partly crystallised if its cations' strongest Bragg peak is over half a perfect crystal's. Glassy ones have 0.15 to 0.4 of it, and some lie between.", "The hybrid's gaps of these glasses can miss those of real films by about 2 eV either way. Silica's is 9.9 eV against a measured 8.9 (Afanas'ev and Stesmans, 2000).", "The quick quench leaves defects in some films, such as molecules of water, or silicon with under four anions."], "against_photoemission": "This very pair wasn't compared. In the check's Hf₀.₆₄Al₀.₃₆O₁.₈₂ on multilayer MoS₂, the barrier for holes is 0.34 eV below one group's measured value. In the check's HfO₂ on multilayer MoS₂, the barrier for holes is 0.19 eV above the median of 2 series of measurements (whose values span 0.2 eV). This design may miss by another amount.", "this_stack": {"electron_barrier_ev": 1.037, "hole_barrier_ev": 2.387, "r2scan_gap_at_one_k_point_ev": 2.006}, "mean_of_all_stacks": {"electron_barrier_ev": 1.162, "hole_barrier_ev": 2.266, "percent_with_a_gap": 100.0}, "partly_crystallised": false, "strongest_bragg_peak_of_the_cations": 0.279, "closest_pair_across_without_hydrogen": {"atoms": "S–O", "angstrom": 2.8}, "hydrogens_on_no_anion": 0, "oxygens_with_two_or_more_hydrogens": 2, "quench_ps": 13.8, "structure_from_learned_potential": {"lattice_angstrom": [[11.0, 0.0, 0.0], [-5.5, 9.526, 0.0], [0.0, 0.0, 25.214]], "sites_fractional": [["Mo", 0.1701, 0.679, 0.0502], ["S", 0.8361, 0.3425, 0.989], ["S", 0.8369, 0.3451, 0.1121], ["Mo", 0.3363, 0.0105, 0.0508], ["S", 0.004, 0.6786, 0.9884], ["S", 0.003, 0.6778, 0.1117], ["Mo", 0.1702, 0.1773, 0.0511], ["S", 0.8373, 0.8453, 0.9881], ["S", 0.8355, 0.8428, 0.112], ["Mo", 0.3367, 0.5117, 0.0501], ["S", 0.0037, 0.1774, 0.9892], ["S", 0.003, 0.1773, 0.1124], ["Mo", 0.502, 0.8451, 0.0498], ["S", 0.1691, 0.5108, 0.9887], ["S", 0.1706, 0.5126, 0.1117], ["Mo", 0.5042, 0.3439, 0.0505], ["S", 0.1703, 0.0117, 0.9893], ["S", 0.1695, 0.0103, 0.1124], ["Mo", 0.6703, 0.6775, 0.0496], ["S", 0.3361, 0.3435, 0.9892], ["S", 0.338, 0.346, 0.1123], ["Mo", 0.8359, 0.0102, 0.0505], ["S", 0.5028, 0.6782, 0.9881], ["S", 0.5034, 0.6801, 0.1106], ["Mo", 0.67, 0.1772, 0.0509], ["S", 0.336, 0.8453, 0.9884], ["S", 0.3363, 0.8444, 0.1122], ["Mo", 0.8377, 0.5104, 0.0497], ["S", 0.5035, 0.1768, 0.9891], ["S", 0.5032, 0.1777, 0.1125], ["Mo", 0.0032, 0.8442, 0.0503], ["S", 0.6702, 0.5099, 0.9881], ["S", 0.6727, 0.5111, 0.1109], ["Mo", 0.0026, 0.3438, 0.0506], ["S", 0.6697, 0.0115, 0.9891], ["S", 0.6688, 0.0098, 0.1121], ["Hf", 0.8888, 0.321, 0.6335], ["Hf", 0.0118, 0.4907, 0.3889], ["O", 0.176, 0.5319, 0.3309], ["O", 0.8791, 0.6806, 0.7293], ["O", 0.7698, 0.0743, 0.5246], ["O", 0.3434, 0.6096, 0.2306], ["O", 0.0077, 0.3612, 0.5593], ["O", 0.3961, 0.1163, 0.7245], ["O", 0.6291, 0.5741, 0.6744], ["O", 0.3632, 0.8364, 0.5071], ["O", 0.3789, 0.1791, 0.5012], ["Hf", 0.9024, 0.3478, 0.7915], ["O", 0.6732, 0.6241, 0.4798], ["O", 0.8032, 0.8955, 0.7832], ["Hf", 0.1704, 0.32, 0.5851], ["O", 0.4018, 0.3202, 0.409], ["O", 0.5531, 0.0921, 0.5501], ["O", 0.9915, 0.2043, 0.6349], ["Nb", 0.7151, 0.9787, 0.8223], ["O", 0.2227, 0.325, 0.5022], ["O", 0.9066, 0.3582, 0.4594], ["Hf", 0.0894, 0.3173, 0.3103], ["Hf", 0.0951, 0.7068, 0.7311], ["O", 0.5746, 0.8267, 0.4672], ["O", 0.0618, 0.2918, 0.7859], ["Nb", 0.4849, 0.5378, 0.2566], ["O", 0.8234, 0.812, 0.3936], ["Hf", 0.2497, 0.9115, 0.3429], ["O", 0.9361, 0.2978, 0.7119], ["O", 0.7749, 0.3824, 0.5717], ["Nb", 0.295, 0.6464, 0.6455], ["O", 0.2705, 0.6075, 0.8419], ["O", 0.92, 0.5995, 0.5033], ["O", 0.8123, 0.05, 0.8795], ["Nb", 0.395, 0.7922, 0.7799], ["O", 0.5552, 0.4201, 0.2886], ["Nb", 0.1031, 0.2793, 0.7047], ["Hf", 0.9886, 0.0357, 0.3717], ["O", 0.1886, 0.7508, 0.6557], ["Nb", 0.0299, 0.5187, 0.5182], ["O", 0.5528, 0.4218, 0.5724], ["O", 0.4689, 0.6595, 0.6683], ["O", 0.2438, 0.2548, 0.6479], ["O", 0.5683, 0.2645, 0.3619], ["O", 0.2966, 0.4006, 0.7335], ["O", 0.5193, 0.6808, 0.3052], ["O", 0.2402, 0.8112, 0.7894], ["Hf", 0.2356, 0.0721, 0.6787], ["O", 0.0877, 0.104, 0.5607], ["O", 0.36, 0.5454, 0.4262], ["O", 0.069, 0.0974, 0.719], ["O", 0.0037, 0.5485, 0.7813], ["O", 0.8363, 0.8853, 0.657], ["O", 0.9423, 0.1172, 0.3129], ["Nb", 0.184, 0.078, 0.5036], ["Nb", 0.794, 0.1585, 0.4613], ["Nb", 0.7336, 0.4865, 0.7093], ["O", 0.1849, 0.2209, 0.3545], ["Hf", 0.5896, 0.1501, 0.7211], ["O", 0.2951, 0.3672, 0.2763], ["Hf", 0.5538, 0.9147, 0.5439], ["O", 0.7212, 0.3418, 0.7578], ["O", 0.8322, 0.507, 0.3867], ["O", 0.5038, 0.9356, 0.7337], ["O", 0.3263, 0.0861, 0.2999], ["Nb", 0.2492, 0.3516, 0.4296], ["O", 0.2665, 0.6503, 0.7228], ["Hf", 0.2436, 0.8636, 0.5841], ["O", 0.8333, 0.6016, 0.2919], ["Hf", 0.3411, 0.6987, 0.3035], ["O", 0.153, 0.5847, 0.4589], ["O", 0.838, 0.0432, 0.4216], ["O", 0.1473, 0.4516, 0.648], ["O", 0.5196, 0.8773, 0.8406], ["Hf", 0.5578, 0.2345, 0.5961], ["O", 0.6163, 0.1164, 0.4391], ["O", 0.7519, 0.3116, 0.2434], ["O", 0.3732, 0.8126, 0.3745], ["O", 0.9101, 0.3448, 0.8689], ["O", 0.4985, 0.6799, 0.7777], ["O", 0.3518, 0.5274, 0.5847], ["Hf", 0.5625, 0.6116, 0.6034], ["O", 0.3569, 0.0692, 0.6158], ["Nb", 0.7249, 0.5026, 0.5279], ["O", 0.1496, 0.9003, 0.5201], ["O", 0.1117, 0.9015, 0.7271], ["O", 0.6388, 0.3639, 0.4759], ["O", 0.784, 0.6676, 0.5794], ["O", 0.5804, 0.5898, 0.1983], ["O", 0.0589, 0.9115, 0.341], ["Hf", 0.3652, 0.7302, 0.4439], ["Hf", 0.74, 0.3978, 0.3123], ["Hf", 0.9139, 0.8795, 0.5884], ["O", 0.5919, 0.323, 0.671], ["O", 0.6852, 0.1699, 0.6477], ["Hf", 0.3809, 0.2664, 0.3265], ["O", 0.1111, 0.0992, 0.4402], ["O", 0.8871, 0.8926, 0.5061], ["O", 0.8863, 0.488, 0.6709], ["O", 0.5931, 0.4844, 0.7657], ["Nb", 0.4978, 0.2024, 0.433], ["O", 0.0882, 0.7046, 0.3722], ["O", 0.9061, 0.3588, 0.3294], ["O", 0.0042, 0.3317, 0.2331], ["Nb", 0.4838, 0.5441, 0.7328], ["Hf", 0.9078, 0.7019, 0.3565], ["Hf", 0.9153, 0.881, 0.7254], ["O", 0.2806, 0.8249, 0.2793], ["O", 0.089, 0.9029, 0.6214], ["O", 0.0823, 0.3385, 0.3977], ["O", 0.1515, 0.6422, 0.5678], ["O", 0.6425, 0.7995, 0.5699], ["O", 0.3396, 0.0368, 0.4096], ["Nb", 0.7398, 0.8064, 0.4617], ["O", 0.7282, 0.1313, 0.7829], ["O", 0.4115, 0.8265, 0.6056], ["H", 0.9072, 0.3212, 0.235], ["H", 0.702, 0.31, 0.2119], ["H", 0.2828, 0.5794, 0.2], ["H", 0.0068, 0.2828, 0.2015], ["H", 0.1793, 0.594, 0.851], ["H", 0.3229, 0.6245, 0.8745], ["H", 0.1345, 0.3136, 0.8114], ["H", 0.8851, 0.2589, 0.8877]]}, "structure_after_r2scan": {"lattice_angstrom": [[11.0, 0.0, 0.0], [-5.5, 9.526, 0.0], [0.0, 0.0, 25.214]], "sites_fractional": [["Mo", 0.2186, 0.7551, 0.0462], ["S", 0.8841, 0.4205, 0.9848], ["S", 0.8859, 0.4219, 0.1086], ["Mo", 0.3851, 0.0875, 0.0466], ["S", 0.0521, 0.7548, 0.984], ["S", 0.0519, 0.7547, 0.1082], ["Mo", 0.2181, 0.2537, 0.0459], ["S", 0.8848, 0.921, 0.9844], ["S", 0.8847, 0.9202, 0.1084], ["Mo", 0.3857, 0.5875, 0.0461], ["S", 0.0505, 0.2534, 0.9843], ["S", 0.0517, 0.254, 0.1081], ["Mo", 0.5514, 0.9207, 0.0463], ["S", 0.2183, 0.5877, 0.9842], ["S", 0.2186, 0.5878, 0.1078], ["Mo", 0.5523, 0.4213, 0.0465], ["S", 0.2186, 0.0872, 0.9843], ["S", 0.218, 0.0876, 0.1082], ["Mo", 0.7185, 0.754, 0.0463], ["S", 0.3855, 0.4206, 0.9842], ["S", 0.3839, 0.4197, 0.1077], ["Mo", 0.8841, 0.0868, 0.0466], ["S", 0.552, 0.7545, 0.9842], ["S", 0.5517, 0.7541, 0.1081], ["Mo", 0.7185, 0.2546, 0.0471], ["S", 0.3854, 0.9215, 0.9843], ["S", 0.3848, 0.9207, 0.1084], ["Mo", 0.8857, 0.5879, 0.0461], ["S", 0.5525, 0.2543, 0.9848], ["S", 0.5516, 0.2548, 0.1089], ["Mo", 0.0515, 0.9209, 0.0463], ["S", 0.7186, 0.5875, 0.9841], ["S", 0.7205, 0.5879, 0.1078], ["Mo", 0.0511, 0.4205, 0.0462], ["S", 0.718, 0.0886, 0.9852], ["S", 0.7177, 0.0867, 0.1088], ["Hf", 0.8754, 0.2999, 0.6362], ["Hf", 0.0026, 0.4725, 0.3905], ["O", 0.1691, 0.511, 0.3349], ["O", 0.859, 0.6548, 0.7337], ["O", 0.7599, 0.0572, 0.5244], ["O", 0.3239, 0.5828, 0.2333], ["O", 0.9944, 0.3389, 0.5611], ["O", 0.3805, 0.09, 0.7248], ["O", 0.6131, 0.5492, 0.6768], ["O", 0.3536, 0.8154, 0.5092], ["O", 0.3688, 0.1602, 0.5029], ["Hf", 0.8848, 0.3185, 0.7939], ["O", 0.6664, 0.605, 0.4813], ["O", 0.7788, 0.8666, 0.784], ["Hf", 0.1557, 0.2955, 0.587], ["O", 0.3927, 0.3008, 0.4102], ["O", 0.5425, 0.0703, 0.5532], ["O", 0.9757, 0.1799, 0.6366], ["Nb", 0.6823, 0.9426, 0.822], ["O", 0.209, 0.2999, 0.5038], ["O", 0.8973, 0.3418, 0.4613], ["Hf", 0.0804, 0.2995, 0.3104], ["Hf", 0.068, 0.6752, 0.7288], ["O", 0.5648, 0.8036, 0.4694], ["O", 0.0441, 0.2627, 0.7879], ["Nb", 0.4745, 0.5203, 0.2563], ["O", 0.8151, 0.7902, 0.3937], ["Hf", 0.2431, 0.8936, 0.3447], ["O", 0.9207, 0.2736, 0.7141], ["O", 0.7623, 0.3623, 0.5755], ["Nb", 0.2787, 0.6224, 0.6464], ["O", 0.2231, 0.5725, 0.8366], ["O", 0.9117, 0.5802, 0.508], ["O", 0.7783, 0.0079, 0.8795], ["Nb", 0.3663, 0.7636, 0.782], ["O", 0.5475, 0.4029, 0.288], ["Nb", 0.0872, 0.2539, 0.707], ["Hf", 0.9808, 0.0172, 0.3723], ["O", 0.1735, 0.7281, 0.6555], ["Nb", 0.02, 0.4968, 0.5198], ["O", 0.5407, 0.4014, 0.5743], ["O", 0.4533, 0.6356, 0.6706], ["O", 0.2273, 0.2294, 0.6498], ["O", 0.561, 0.2488, 0.3637], ["O", 0.2796, 0.376, 0.7347], ["O", 0.5102, 0.662, 0.3061], ["O", 0.2143, 0.7877, 0.7863], ["Hf", 0.2191, 0.0454, 0.6797], ["O", 0.0764, 0.0809, 0.562], ["O", 0.348, 0.5237, 0.4289], ["O", 0.0524, 0.0717, 0.7211], ["O", 0.9913, 0.5218, 0.784], ["O", 0.8233, 0.8623, 0.6592], ["O", 0.9349, 0.0994, 0.3138], ["Nb", 0.1735, 0.0565, 0.5047], ["Nb", 0.7884, 0.1402, 0.4609], ["Nb", 0.715, 0.4608, 0.7131], ["O", 0.1771, 0.2056, 0.3564], ["Hf", 0.5745, 0.1222, 0.7229], ["O", 0.2848, 0.3474, 0.2769], ["Hf", 0.5439, 0.8939, 0.5461], ["O", 0.7048, 0.3159, 0.7602], ["O", 0.8238, 0.4906, 0.3873], ["O", 0.4868, 0.9079, 0.737], ["O", 0.3197, 0.07, 0.3028], ["Nb", 0.2371, 0.3295, 0.4311], ["O", 0.245, 0.6222, 0.7229], ["Hf", 0.2328, 0.8414, 0.5842], ["O", 0.8269, 0.5815, 0.2916], ["Hf", 0.332, 0.6782, 0.3052], ["O", 0.143, 0.568, 0.4602], ["O", 0.8269, 0.0174, 0.4225], ["O", 0.1314, 0.4262, 0.6496], ["O", 0.4865, 0.8487, 0.8427], ["Hf", 0.5433, 0.2132, 0.5979], ["O", 0.6108, 0.1001, 0.4404], ["O", 0.7433, 0.2898, 0.2447], ["O", 0.365, 0.7925, 0.3766], ["O", 0.8786, 0.3018, 0.8706], ["O", 0.4785, 0.6563, 0.7796], ["O", 0.3382, 0.504, 0.5867], ["Hf", 0.5488, 0.5897, 0.606], ["O", 0.3423, 0.0465, 0.6166], ["Nb", 0.7149, 0.4836, 0.5306], ["O", 0.142, 0.8794, 0.5188], ["O", 0.0907, 0.8721, 0.7244], ["O", 0.6288, 0.3423, 0.4794], ["O", 0.77, 0.6466, 0.5816], ["O", 0.5647, 0.5778, 0.1974], ["O", 0.0525, 0.894, 0.3419], ["Hf", 0.3557, 0.7097, 0.4458], ["Hf", 0.7312, 0.3795, 0.313], ["Hf", 0.8989, 0.8587, 0.5899], ["O", 0.5787, 0.2996, 0.6728], ["O", 0.6724, 0.1467, 0.6504], ["Hf", 0.3736, 0.2514, 0.3274], ["O", 0.1024, 0.0775, 0.4408], ["O", 0.8748, 0.8723, 0.5072], ["O", 0.8779, 0.4712, 0.6757], ["O", 0.5772, 0.4619, 0.7677], ["Nb", 0.489, 0.185, 0.4347], ["O", 0.0808, 0.6861, 0.3727], ["O", 0.8973, 0.3405, 0.3311], ["O", 0.9954, 0.3201, 0.2352], ["Nb", 0.4665, 0.5223, 0.7349], ["Hf", 0.9015, 0.6839, 0.3558], ["Hf", 0.8969, 0.8568, 0.728], ["O", 0.2747, 0.8073, 0.2815], ["O", 0.0748, 0.8782, 0.6195], ["O", 0.0675, 0.3141, 0.4007], ["O", 0.1467, 0.6179, 0.5695], ["O", 0.6315, 0.7805, 0.5743], ["O", 0.3329, 0.0165, 0.4124], ["Nb", 0.7312, 0.7862, 0.4612], ["O", 0.7098, 0.1035, 0.7838], ["O", 0.3998, 0.8049, 0.6077], ["H", 0.8943, 0.3009, 0.2368], ["H", 0.6969, 0.2891, 0.2122], ["H", 0.2909, 0.586, 0.1979], ["H", 0.0144, 0.2992, 0.1999], ["H", 0.1314, 0.5624, 0.8266], ["H", 0.2312, 0.5878, 0.8744], ["H", 0.117, 0.2844, 0.8136], ["H", 0.855, 0.2151, 0.8887]]}, "definitions": "The barrier for holes is the channel's valence edge less the insulator's, and that for electrons is the insulator's conduction edge less the channel's. By our own rule, the glass's valence edge passes over one filled level for every 20 anions, which in oxides usually puts it 0.2 to 0.7 eV under the highest, and with nitrogen can put it further. Its conduction edge passes over up to as many empty levels that are spread over fewer than ten atoms.", "run_times": ["r²SCAN and HSE06 on the channel in our DFT code, 2 runs (3 to 12 atoms): 8 to 30 s each on 16 vCPUs (AMD EPYC, Intel Xeon).", "melt, quench and vibrations of the glass with PET-MAD, 6 runs (96 atoms): 1,964 to 2,461 s each on 4 vCPUs (AMD EPYC).", "r²SCAN relaxation of the glass in our DFT code, 6 runs (96 atoms): 124 to 821 s each on 16 vCPUs (AMD EPYC).", "levels of the glass in our DFT code, once with HSE06 and twice with dielectric-dependent PBE0, 6 runs (96 atoms): 454 to 756 s each on 16 vCPUs (AMD EPYC, Intel Xeon).", "melt and quench of the film with PET-MAD, 16 runs (124 atoms): 992 to 2,353 s each on 4 vCPUs (AMD EPYC, Intel Xeon).", "relaxation of the sheet on the film with PET-MAD and D3, 16 runs (160 atoms): 532 to 794 s each on 4 vCPUs (AMD EPYC).", "r²SCAN+rVV10 relaxation of the stack in our DFT code, 16 runs (160 atoms): 77 to 261 s each on 16 vCPUs (AMD EPYC, Intel Xeon)."]}